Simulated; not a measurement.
{"formula": "Ag15Nb2V3S20", "space_group": "P-42m", "property": "band gap", "method": {"name": "HSE06, without phonons or spin–orbit coupling, but for the values that name the coupling", "program": "dft", "known_error": "In our tests on nine compounds of Cu with an early transition metal, HSE06 was usually too wide, by 0.3 eV on average, and in two such oxides of Ag it was within 0.25."}, "notes": ["Whether the gap is direct is left open, since the calculated cell is nearly 5 copies of a smaller one, whose bands it folds together."], "structure": {"cell": {"a": 5.951, "c": 29.722}, "sites": [["Ag", "1a", 0, 0, 0], ["Ag", "2f", 0.5, 0, 0.5], ["Ag", "2g", 0, 0, 0.2016], ["Ag", "2g", 0, 0, 0.4006], ["Ag", "4m", 0, 0.5, 0.1009], ["Ag", "4m", 0, 0.5, 0.3012], ["Nb", "2g", 0, 0, 0.101], ["V", "1c", 0, 0, 0.5], ["V", "2g", 0, 0, 0.3013], ["S", "4n", 0.2173, 0.2173, 0.2579], ["S", "4n", 0.2175, 0.2175, 0.4567], ["S", "4n", 0.2175, 0.2175, 0.6555], ["S", "4n", 0.2269, 0.2269, 0.0552], ["S", "4n", 0.2272, 0.2272, 0.8534]], "relaxed_in": "r²SCAN+rVV10", "starting_structure": "a guess, made by putting other elements into another crystal's structure, and relaxing or resizing it with learned potentials"}, "values": {"band_gap_eV": 1.78, "gap_type": null, "least_direct_gap_eV": null, "band_gap_with_spin_orbit_eV": 1.75}, "ground_state": {"method": "r²SCAN+rVV10", "program": "dft", "energy_above_hull_meV_per_atom": 51, "band_gap_eV": 0.91, "magnetic_order": "none"}, "notes_on_the_results": {"notes": ["The gap with spin–orbit coupling is HSE06's, less the 0.03 eV that the coupling takes from the gap in r²SCAN on this structure."]}, "run_times": {"this_property": ["HSE06 single point with band energies (40 atoms, 9 k-points, bands at 5 k-points): 43 s on 32 vCPUs (Intel Xeon).", "r²SCAN single point (40 atoms, 16 k-points): 45 s on 4 vCPUs (Intel Xeon).", "r²SCAN single point (40 atoms, 50 k-points): 41 s on 16 vCPUs (Intel Xeon).", "r²SCAN single point with band energies, 2 runs (40 atoms, 32 k-points): 25 s (bands at 17 k-points) and 45 s (bands at 38 k-points) on 16 vCPUs (AMD EPYC).", "r²SCAN+SOC single point with band energies (40 atoms, 25 k-points, with a search for the band edges over many further k-points): 6.0 min on 16 vCPUs (AMD EPYC).", "Together these used 2.5 vCPU-hours.", "Of these, the runs added for a study of the band edges with spin–orbit coupling (methods run: r²SCAN, r²SCAN+SOC) used 2.1 vCPU-hours.", "A calculation may also rest on runs that weren't added for it."]}}